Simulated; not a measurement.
{"formula": "YVSbO6", "space_group": "Cc", "property": "a calculation that gave no result", "of": {"calculation": "magnetocrystalline anisotropy", "settings": {"functional": "r2SCAN", "self-consistent": false}}, "method": {"name": "magnetocrystalline anisotropy, for the crystal as relaxed in r²SCAN+U (U = 1 eV on V)", "program": "dft"}, "notes": ["The remaining notes are on the crystal's structure and ground state.", "r²SCAN+U can choose the wrong magnetic order, or give one to a crystal that really has none.", "A U can give moments to a compound with one d electron that really has none, as it does the metal SrVO₃, and VO₂, whose ions really pair.", "With a U, an order of the d orbitals can distort a crystal far more than it really does."], "caution": "The crystal's structure or ground state is in some doubt; see the notes after the results.", "structure": {"cell": {"a": 5.175, "b": 8.843, "c": 9.722, "beta": 90.5}, "sites": [["Y", "4a", 0, 0.0026, 0], ["V", "4a", 0.0013, 0.3305, 0.2498], ["Sb", "4a", 0.4924, 0.1678, 0.2502], ["O", "4a", 0.1281, 0.4928, 0.3582], ["O", "4a", 0.1721, 0.1825, 0.3616], ["O", "4a", 0.1729, 0.1799, 0.8613], ["O", "4a", 0.3052, 0.322, 0.1392], ["O", "4a", 0.3187, 0.3134, 0.6423], ["O", "4a", 0.3525, 0.0019, 0.1381]], "relaxed_in": "r²SCAN+U (U = 1 eV on V)", "starting_structure": "a calculated one from the Alexandria database"}, "ground_state": {"method": "r²SCAN+U", "program": "dft", "energy_above_hull_meV_per_atom": 66, "magnetic_order": "ferromagnetic", "kind_of_order_is_decided_in_this_method": false}, "notes_on_the_results": {"notes": ["The anisotropy is not settled, since second variation couldn't be solved, and self-consistent runs alone aren't made for an order of so low a symmetry. The finest k-mesh has 75 points, with a smearing of 0.05 eV.", "The remaining notes are on the crystal's structure and ground state.", "The crystal's relaxation began in space group P-31c with 18 atoms in the primitive cell, and didn't keep that symmetry.", "The magnetic order is undecided, since the lowest states are too close to rank with confidence."]}, "run_times": {"this_calculation": ["r²SCAN single point with force-theorem magnetic anisotropy, stopped by an error (18 atoms, 42 k-points, spin-polarised): 47 s on 16 vCPUs (AMD EPYC).", "r²SCAN single point (18 atoms, 42 k-points, spin-polarised): 63 s on 4 vCPUs (AMD EPYC).", "r²SCAN single point (18 atoms, 75 k-points, spin-polarised): 35 s on 16 vCPUs (AMD EPYC).", "pymatgen, Ewald sums of magnetic dipoles: 1 s on 4 vCPUs (AMD EPYC).", "Together these used 26 vCPU-minutes."]}}